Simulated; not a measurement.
{"formula": "KO2", "space_group": "Immm", "property": "relaxed structure and ground state", "method": {"name": "r²SCAN+D4", "program": "dft", "in_general": "The crystal is relaxed with density functional theory in a plane-wave PAW code, using r²SCAN+D4, with spin. That is r²SCAN, a meta-GGA functional, with the D4 correction for dispersion forces. DFT starts from a learned potential's guess (PET-MAD or PET-OMat) where that lies near the starting structure, and from the starting structure too where the guess goes far. A few collinear magnetic orders are tried wherever a moment survives, and the relaxation keeps the starting symmetry unless such an order lowers it. All this is at 0 K, for perfectly ordered crystals, without zero-point energy, spin–orbit coupling or a Hubbard U. D4 adds an attraction between pairs of atoms, whose strength goes by their elements, their numbers of neighbours and their estimated charges, and a term for triples. For many elements the pairs' strength can change abruptly with the number of neighbours, which put steps of up to 40 meV per atom in the energies of their measured crystals as we scaled the cells. Such steps turned up with Be, Na, Mg, K, Ca, Cr, Mn, Fe, Co, Ni, Rb, Sr, Tc, Ru, Pd, In, Sn, Cs, Ba, Eu, Re, Os, Tl and Pb, though seldom with some of them. Smaller ones, of up to about 7 meV per atom, also turned up with some of the other elements, most often Mo and W.", "caveats": ["The ground state's runs didn't search the filling of the open d or f shell, so a state of lower energy, perhaps with a gap, may have been missed."]}, "notes": ["The dispersion term of r²SCAN+D4 can change abruptly with an atom's number of neighbours. As we scaled measured crystals' cells, this put steps of up to 12 meV per atom in the energies of some with K. We didn't check this crystal or its elements' references for such a step. One could make its cell and energy wrong."], "caution": "Some of these results are doubtful; see the notes after them.", "structure": {"cell": {"a": 3.666, "b": 4.058, "c": 6.689}, "sites": [["K", "2a", 0, 0, 0], ["O", "4i", 0, 0, 0.4003]], "relaxed_in": "r²SCAN+D4", "starting_structure": "a measured one from the Crystallography Open Database", "before_relaxation": {"space_group": "I4/mmm", "cell": {"a": 4.033, "c": 6.699}, "sites": [["K", "2a", 0, 0, 0], ["O", "4e", 0, 0, 0.4045]]}}, "values": {"volume_Å3_per_atom": 16.59, "density_g_per_cm3": 2.37, "formation_energy_eV_per_atom": -0.973, "band_gap_eV": 0.0, "magnetic_order": "ferromagnetic", "net_spin_moment_μB_per_formula_unit": 1.0, "largest_atomic_spin_moment_μB": 0.32}, "measured": ["Measured at an unlisted temperature, in space group I4/mmm: a = 4.033 Å and c = 6.699 Å (Abrahams and Kalnajs, Acta Crystallographica 8, 503, 1955; COD 2310803). The relaxed volume is 8.7% smaller. The relaxed crystal is less symmetric than the measured one: its cell's shape differs by strains of up to 6.5%, and its atoms are displaced by up to 0.03 Å."], "notes_on_the_results": {"notes": ["Relaxed KO₂: space group Immm, 3 atoms in the primitive cell, 16.59 Å³ per atom, 2.37 g/cm³", "The crystal began in space group I4/mmm with 3 atoms in the primitive cell, and lost some of that symmetry.", "Neighbours: K has 10 O (2 at 2.68 and 8 at 2.81 Å). O has 1 O at 1.33 Å and 5 K (1 at 2.68 and 4 at 2.81 Å). The shortest K–K distance is 3.67 Å.", "Formation energy: −0.973 eV per atom, from bcc K (space group Im-3m) and O₂ molecules.", "Magnetism: undecided, since the lowest states are too close to rank with confidence. One has opposed spins and no net moment, and the results here are for another, which is ferromagnetic, with a net moment of 1.00 μB per formula unit (μ₀M = 0.234 T). The moments within atomic spheres, whose radii are about 0.4 of each atom's shortest bond and so grow with it, are O 0.32 μB.", "This is the lowest state found from six collinear starts. On the structure to which parallel spins first relaxed, rougher runs with fewer k-points give the states these energies in meV per O, by the share of O–O pairs that are opposed: half at 3.36 Å, half at 3.85 Å and half at 6.53 Å, −7.2; parallel, 0; half at 3.36 Å, all at 3.85 Å and all at 6.53 Å, +19.2; all at 3.36 Å, none at 3.85 Å and none at 6.53 Å, +58. With each relaxed and with the full k-points, the best other state lies 3.2 meV per O higher. The list leaves out further states, from +69 up.", "Parallel spins gain 22 meV per O by a distortion that changes the crystal's symmetry, to which an opposed order led, and the comparison allows for that.", "Band gap (r²SCAN+D4): none, or under 0.05 eV, as the valence and conduction bands touch or nearly do. They are at most 0.04 eV apart, and the search goes no further. The density of states at the Fermi level, averaged over about 0.1 eV, is 0.07 per eV per atom. Its spin polarisation is 100%, in favour of the minority spin. It is a half-metal: the majority spin has a gap of 5.17 eV, with the Fermi level 0.66 eV above the gap's lower edge. But its O₂ or O₃ groups have unpaired electrons, which r²SCAN+D4 spreads into a band. The superoxides of K, Rb and Cs are really insulators (Kováčik et al., 2012, arXiv:1206.1423), and this crystal may well be one too."]}, "run_times": {"this_calculation": ["r²SCAN+D4 single point, 8 runs: from 3 s (3 atoms, 432 k-points, light settings) to 14 s (6 atoms, 256 k-points, spin-polarised, light settings) on 4 vCPUs, summing to 46 s.", "r²SCAN+D4 single point, 4 runs (spin-polarised): from 7 s (6 atoms, 1,008 k-points) to 13 s (6 atoms, 2,304 k-points) on 16 vCPUs (AMD EPYC), summing to 40 s.", "r²SCAN+D4 relaxation (3 atoms, 800 k-points, spin-polarised, 5 steps): 6 s on 4 vCPUs (AMD EPYC).", "r²SCAN+D4 relaxation, 4 runs (spin-polarised): from 7 s (3 atoms, 4,500 k-points, 5 steps) to 14 s (3 atoms, 4,608 k-points, 5 steps) on 16 vCPUs (AMD EPYC), summing to 44 s.", "r²SCAN+D4 single point with band energies, 5 runs (3 atoms, 4,320 k-points, spin-polarised): from 10 s (bands at 20 k-points) to 24 s (bands at 2,120 k-points) on 16 vCPUs (AMD EPYC), summing to 87 s.", "Together these used 49 vCPU-minutes."]}}